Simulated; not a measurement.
{"material": "amorphous Si₇₁Sc₂₉ oxide", "family": "silicate, aluminate and oxynitride glasses", "design": {"Al": 0, "Mg": 0, "Sr": 0, "La": 0, "Y": 0, "Sc": 29, "Ta": 0, "Ti": 0, "nitrogen": 0}, "nominal_atomic_percent": {"Si": 24.87, "Sc": 10.16, "O": 64.97}, "method": "A learned potential (a NEP fitted to r²SCAN) cooled 16 melts of about 399 atoms from 3968 K at 7 K/ps in LAMMPS. Anions were kept from pairing in the melts, and any percentage of N in the name is of the anions. The densities and neighbours are the potential's, at 300 K, over the 16 that stayed amorphous. The mean coordination counts the anions around a cation, which lie within 2.75 Å of Sc and 2.1 Å of Si. The neighbours are counted in the same way. The rest are means over small cells, which the potential quenched faster. r²SCAN in the DFT code relaxed the atoms without spin, in a cell whose volume the potential had set, and HSE06 was run on the result. A gap lies between a cell's highest filled and lowest empty levels at Γ, so tail and defect states count. The formation energy is from the elements' crystals and O₂ and N₂ molecules, with no correction. The quench is many orders of magnitude faster than any real melt's, and the glass has no hydrogen or pores, so a deposited film may be denser or lighter. This composition may crystallise or unmix when it is really melted.", "check_against_measurements": {"summary": "This method's density was compared with 56 measurements on bulk silicate, aluminate and oxynitride glasses, of which 23 were new after the potential's last refit. It was 4% low on average and 11% low at worst, in the only glass with Ta, and a change between two glasses was off by 3.7% (root mean square). Only one glass had Ti, and every one with nitrogen also had Mg, Sr, Sc, Y or La. The number density is the same quantity over the known mean mass, so it has the same errors. No deposited film was compared, and nor was any gap, formation energy or coordination number.", "properties": {"density": {"bar": "met", "least_change_taken_as_resolved": "8%"}, "number density": {"bar": "met", "least_change_taken_as_resolved": "8%"}}}, "density_g_per_cm3": {"mean": 2.563, "standard_error": 0.011}, "atoms_per_nm3": {"mean": 70.325, "standard_error": 0.305}, "mean_coordination": {"mean": 4.412, "standard_error": 0.008}, "formation_energy_ev_per_atom": {"mean": -3.099, "standard_error": 0.004}, "r2scan_gap_ev": {"mean": 4.491, "standard_error": 0.061}, "hse06_gap_ev": {"mean": 5.824, "standard_error": 0.092}, "each_glass_density_g_per_cm3": [2.52, 2.5, 2.564, 2.608, 2.581, 2.49, 2.595, 2.504, 2.604, 2.571, 2.542, 2.542, 2.584, 2.572, 2.652, 2.572], "neighbours": {"Sc": {"O": {"number": 5.414, "distance_angstrom": 2.145}}, "Si": {"O": {"number": 4.004, "distance_angstrom": 1.629}}}, "small_cells": {"asked": 6, "relaxed": 6, "with_hse06": 6, "whose_relaxation_ended_early": 0, "with_crystalline_order": 0}, "run_times": ["a learned potential's quench at 7 K/ps in LAMMPS, 4 melts to a run, 4 runs (397 to 402 atoms): 4,138 to 4,921 s each on 4 vCPUs (AMD EPYC, Intel Xeon).", "a learned potential's quench of 6 small cells in LAMMPS (80 atoms): 175 s on 4 vCPUs (AMD EPYC).", "r²SCAN relaxation, 6 runs (80 atoms): 29 to 78 s each on 16 vCPUs (AMD EPYC, Intel Xeon).", "r²SCAN single point, 6 runs (80 atoms): 6 to 13 s each on 16 vCPUs (AMD EPYC, Intel Xeon).", "HSE06 single point, 6 runs (80 atoms): 18 to 39 s each on 16 vCPUs (AMD EPYC, Intel Xeon)."]}